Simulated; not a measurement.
{"formula": "ZrMnP", "space_group": "Pnma", "property": "electric field gradients and quadrupole couplings", "method": {"name": "r²SCAN", "program": "dft", "known_error": "In our tests on 74 crystals, none a known magnet or with a U, 83 quadrupole couplings lay typically 10% from the measured ones, but small ones can be far off, and in four salts with nearly degenerate d orbitals Fe's Mössbauer splittings were mostly 1.6 to 3 times too large."}, "notes": ["The gradients are for atoms at rest. Vzz is the tensor's principal value of largest size. A coupling is the size of eQVzz/h, for the isotope's tabulated quadrupole moment Q (Stone, IAEA, INDC(NDS)-0833, 2021).", "The gradients are those of the magnetic state, whose order, uneven filling of the orbitals or slight distortion can give a site a gradient or an asymmetry that the structure's symmetry forbids. Where it makes a site's atoms differ, the largest is given. An NQR line leaves out the hyperfine field of that order, which would split it.", "The remaining notes are on the crystal's structure and ground state.", "r²SCAN can give a metal moments that are too large, or that the real one lacks, and can choose the wrong order."], "caution": "Some of these results are doubtful; see the notes after them.", "values": {"sites": {"Zr": {"Vzz_1e21_V_per_m2": -2.27, "asymmetry": 0.04, "isotope": "91Zr", "quadrupole_coupling_size_MHz": 9.66, "highest_NQR_line_MHz": 2.9}, "Mn": {"Vzz_1e21_V_per_m2": -1.28, "asymmetry": 0.99, "isotope": "55Mn", "quadrupole_coupling_size_MHz": 10.2, "highest_NQR_line_MHz": 2.7}, "P": {"Vzz_1e21_V_per_m2": 2.14, "asymmetry": 0.46}}}, "structure": {"cell": {"a": 6.451, "b": 3.631, "c": 7.586}, "sites": [["Zr", "4c", 0.033, 0.25, 0.1761], ["Mn", "4c", 0.1347, 0.25, 0.5598], ["P", "4c", 0.2652, 0.25, 0.8721]], "relaxed_in": "r²SCAN", "starting_structure": "a calculated one from the Materials Project"}, "ground_state": {"method": "r²SCAN", "program": "dft", "energy_above_hull_meV_per_atom": 0, "magnetic_order": "ferromagnetic", "kind_of_order_is_decided_in_this_method": false}, "notes_on_the_results": {"notes": ["By Löwdin's projections, Mn's d orbitals hold 5.92 electrons, and dxy + dx²−y² − (dxz + dyz)/2 − dz² is −0.06, with z along the axis of Vzz. These counts move charge from anions to cations, so they compare only between sites with like neighbours, and to about 0.03 electron. A positive imbalance makes Vzz more positive, but uneven p orbitals, which aren't counted, often outweigh it.", "At Zr and P, a coarser mesh of k-points may change the gradient by up to a quarter, or by 0.04 × 10²¹ V/m² where it is small.", "Where the asymmetry is near 1, Vzz's sign and axis say little.", "The remaining notes are on the crystal's structure and ground state.", "Learned potentials relaxed some other structures of this formula and put them higher, and DFT didn't calculate them, so one may still be lower.", "The magnetic order is undecided, since the lowest states are too close to rank with confidence."]}, "run_times": {"this_property": ["r²SCAN single point with electric field gradients, 2 runs (12 atoms, spin-polarised): 28 s (1,008 k-points) and 29 s (500 k-points) on 16 vCPUs.", "r²SCAN single point (12 atoms, 500 k-points, spin-polarised): 21 s on 16 vCPUs (AMD EPYC).", "Together these used 21 vCPU-minutes."]}}